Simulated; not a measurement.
{"film": "amorphous InGaZnO₄ of low density (4.75 g/cm³)", "defect": "two H in an oxygen vacancy", "method": "Plane-wave PAW DFT in VASP 6.6.1, with the potentials In_d, Ga_d_GW, Zn, O and H, at 450 eV, in a periodic amorphous cell of about 72 metal atoms, made self-consistent at the one k-point (¼, ¼, ¼). Each run begins with a rough one in PBEsol, which in a charged cell gives a BRMIX warning, as it starts from neutral atoms. Every run is a single point at a structure that r²SCAN relaxed in our DFT code, in a cell that a learned potential had quenched. A defect's structure is a minimum from a search about one site. It needn't be the lowest there, nor its charge the stable one. The cell has one defect for about 100 O, and a uniform background cancels any charge. Its O are matched to the perfect film's by the least movement, which also names any vacant site, and a distance from the defect is from the nearest of that site and its H. r²SCAN and LAK are meta-GGAs, and HSE06 is a screened hybrid. A quadrupole coupling, as NMR sees it, is C_Q = eQV_zz/h, where V_zz is the largest principal value in size of the electric field gradient at the nucleus, with the atoms at rest and no spin. η is that tensor's asymmetry, from 0 to 1, and near 1 the sign of C_Q means little. Q is 2.85783 for ²H, −25.58 for ¹⁷O, 772 for ¹¹⁵In, 107 for ⁷¹Ga and 122 for ⁶⁷Zn, in mb (Pyykkö, Mol. Phys. 116, 1328, 2018), the last good to 8%. The cores are frozen, so their polarisation is left out. The atoms described are any H, any hydroxyl's O, the nearest metal to any H on metal and, where electrons are trapped, the nearby metal or pair of metals whose spheres gain most s electrons in r²SCAN. Beside an H, those must also match the metals that hold the electrons in our DFT code. If that leaves no O or no metal, the most changed one is added, which is that within 4 Å whose 1s level the defect moves most, up or down. In, Ga and Zn count as bonded to O within 2.65, 2.35 and 2.5 Å, and to H within 2.45, 2.2 and 2.25, and H to O within 1.3.", "film's_making": "The film is modelled by 8 cubic, periodic and stoichiometric cells of 168 atoms, with no surface and no hydrogen of their own. A learned potential cooled each from a melt, at 10 K/ps from 1,900 to 700 K, in a swollen box that it then released, which left it less dense, with wider voids. r²SCAN relaxed the cells to zero pressure, though a cube keeps a shear stress of about 1 GPa, and aged them: it put a vacancy (neutral, and +2) or a proton at each O, or a hydride beside each metal atom, relaxed, undid that and relaxed again, and kept any form that was over 0.04 eV lower with no O–O or metal–metal bond. A wider search can still find lower ones. A sputtered or ALD film isn't made so, and its structure may differ.", "known_errors": "Against PySCF's r²SCAN with all electrons in 11 small molecules, the gradients at In, Ga and Zn were on average 10 to 12% too small with the usual potentials, and 2 to 4% with semicore ones, which free the next s and p shells. With either they were about 4% too small at O, and 3% too large at H. In four cells of amorphous InGaZnO₄, semicore potentials raised In's by 10%, Ga's by 9% and Zn's by 4%. No value here is corrected for that. In five defects' cells with the usual potentials, a cutoff of 600 eV or four k-points moved an element's in r²SCAN by under 1% on average. No larger cell was tried, and no second code has repeated a film.", "lab_check": "Against seven measured couplings of Zn, Ga and O in crystalline oxides and hydroxides, r²SCAN's median miss was 20%, which misses our bar of 15%, LAK's 20% and HSE06's 18%. r²SCAN's were 20 to 26% too small at three Ga, 43% at the one Zn, and up to 17% too large at three O. With semicore potentials, which we tried afterwards, its median miss was 18%. We found none at In or H, or in a film.", "series": "Quadrupole couplings: pairs of H in oxygen vacancies in amorphous InGaZnO₄ of low density (4.75 g/cm³)", "cell": {"name": "cell 8, site 99", "atoms_with_no_defect": "In24 Ga24 Zn24 O96", "side_Å": 13.98, "film's_density_g/cm³": 4.75}, "charge": "+2", "hydrogen_is": "one H on metal and a hydroxyl", "metals_about_the_vacant_site_in_the_perfect_film": "In2GaZn", "atoms_within_4_Å_of_the_defect_or_described_below,_by_their_numbers_in_this_cell,_xyz_in_Å": "the vacant site: 0.06 0.07 -0.49; H 167: 0.00 0.00 0.00; H 168: 1.33 -1.82 0.86; O 144: 1.98 -2.21 0.24; Ga 42: -1.58 0.51 0.33; O 127: 0.39 -1.78 2.71; In 16: 1.11 1.76 0.40; O 125: -0.57 -3.38 0.72; In 14: 1.32 -4.31 0.82; In 6: 1.88 -1.22 -1.75; O 131: -0.20 -2.00 -2.04; Zn 50: -0.84 -0.41 -2.88; O 78: -1.14 2.30 0.62; O 166: -2.54 0.01 -1.17; O 165: 2.79 0.33 -0.55; In 5: 3.99 -1.07 0.56; O 147: 0.53 2.66 -1.42; O 160: -2.15 -0.37 1.82; O 84: 0.87 1.39 2.41; O 132: 1.20 0.08 -3.25; Zn 61: -1.47 -2.30 2.04; Ga 38: 0.59 -0.10 3.43; O 116: 4.27 -1.91 2.36; O 120: 1.53 -4.46 2.87; Ga 29: 0.76 -3.18 3.89; Ga 47: -1.10 -3.38 -1.01; Zn 57: 1.39 2.07 -3.03; Ga 28: -1.06 3.47 -0.79; O 154: 3.47 -4.96 1.00; O 77: -1.69 0.97 -3.75; O 87: 4.83 -2.52 -0.62; O 153: 2.56 -2.83 -2.81", "about_this_form": ["The perfect film here is a lower form of the cell, to which the search for this defect led."], "nuclei": [{"nucleus": "²H of atom 167", "is": "an H on metal", "neighbours_(and_how_many_O_each_metal_has)": "Ga at 1.69 Å (3 O), In at 2.12 Å (5 O); nearest O at 2.64 and 2.79 Å", "C_Q_MHz": {"r²SCAN": 0.044, "LAK": 0.046, "HSE06": 0.046}, "η": {"r²SCAN": 0.53, "LAK": 0.53, "HSE06": 0.52}}, {"nucleus": "²H of atom 168", "is": "a hydroxyl's H", "neighbours_(and_how_many_O_each_metal_has)": "nearest O at 0.980 and 2.08 Å; its O has In at 2.22 Å (5 O), In at 2.27 Å (5 O), In at 2.33 Å (5 O)", "C_Q_MHz": {"r²SCAN": 0.256, "LAK": 0.256, "HSE06": 0.258}, "η": {"r²SCAN": 0.07, "LAK": 0.07, "HSE06": 0.07}}, {"nucleus": "¹⁷O of atom 144", "is": "a hydroxyl's O", "neighbours_(and_how_many_O_each_metal_has)": "In at 2.22 Å (5 O), In at 2.27 Å (5 O), In at 2.33 Å (5 O); H at 0.980 Å", "from_the_defect_Å": 0.98, "in_the_perfect_film": "In at 2.06 Å (5 O), In at 2.06 Å (6 O), In at 2.12 Å (5 O)", "moved_from_there_Å": 0.34, "in_the_perfect_film_in_r²SCAN": {"C_Q_MHz": 5.76, "η": 0.72}, "C_Q_MHz": {"r²SCAN": -5.27, "LAK": -5.58, "HSE06": -5.24}, "η": {"r²SCAN": 0.73, "LAK": 0.65, "HSE06": 0.77}}, {"nucleus": "⁷¹Ga of atom 42", "is": "the nearest metal to an H on metal", "neighbours": "O at 1.83, 1.85 and 1.86 Å; H at 1.69 Å; nearest metal In at 2.97 Å", "from_the_defect_Å": 1.69, "in_the_perfect_film": "O at 1.83, 1.87, 1.87 and 1.88 Å; nearest metal In at 2.96 Å", "moved_from_there_Å": 0.05, "in_the_perfect_film_in_r²SCAN": {"C_Q_MHz": 14.2, "η": 0.53}, "C_Q_MHz": {"r²SCAN": 15.4, "LAK": 15.5, "HSE06": 16.4}, "η": {"r²SCAN": 0.21, "LAK": 0.2, "HSE06": 0.2}}], "other_atoms_within_4_Å": {"columns": "the atom (and its neighbours), its distance from the defect in Å, C_Q in MHz in the perfect film in r²SCAN, the same here in r²SCAN, LAK and HSE06, and η here in r²SCAN", "rows": ["O 127 (Ga2Zn) 2.08 5.06 -4.28 -4.11 -4.38 0.84", "In 16 (5 O and 1 H, was 6 O) 2.12 249 336 331 355 0.61", "O 125 (InGaZn) 2.46 5.53 5.68 5.23 5.86 0.22", "In 14 (5 O) 2.49 -209 184 180 198 0.84", "In 6 (5 O, was 6 O) 2.56 214 252 249 265 0.34", "O 131 (InGaZn2) 2.60 -2.42 -2.45 -2.26 -2.54 0.96", "Zn 50 (4 O, was 5 O) 2.60 -30.9 -44.7 -44.7 -47.0 0.77", "O 78 (InGa2) 2.64 -4.89 -4.71 -4.50 -4.80 0.65", "O 166 (In2GaZn) 2.69 3.16 -3.23 -3.04 -3.39 0.93", "O 165 (In3Ga) 2.74 3.19 2.62 2.36 2.82 0.37", "In 5 (5 O) 2.78 -107 174 174 184 0.82", "O 147 (InGaZn) 2.79 4.83 5.54 5.14 5.76 0.07", "O 160 (Ga2Zn) 2.84 5.19 4.99 4.70 5.16 0.50", "O 84 (InGaZn) 2.91 6.27 6.39 6.01 6.57 0.36", "O 132 (In2Zn2) 2.98 2.71 -2.23 -2.00 -2.48 0.56", "Zn 61 (4 O) 3.08 23.3 26.0 26.3 26.1 0.65", "Ga 38 (4 O) 3.18 -20.0 -16.1 -16.1 -16.7 0.72", "O 116 (In2Ga) 3.30 -5.25 -5.39 -4.99 -5.65 0.68", "O 120 (In2Ga) 3.32 4.69 4.65 4.20 4.90 0.47", "Ga 29 (4 O) 3.37 14.7 14.3 14.2 14.7 0.81", "Ga 47 (4 O) 3.43 17.2 21.4 21.4 22.4 0.72", "Zn 57 (4 O) 3.49 -20.4 -17.9 -18.2 -18.7 0.93", "Ga 28 (4 O) 3.59 21.0 -19.7 -19.6 -20.5 0.93", "O 154 (In2GaZn) 3.80 -4.42 4.17 3.97 4.30 0.81", "O 77 (In2Zn) 3.81 4.87 5.11 4.64 5.37 0.66", "O 87 (InGa2) 3.86 2.45 2.99 2.77 3.12 0.89", "O 153 (InZn2) 4.00 3.93 4.95 4.54 5.21 0.82"]}, "run_times": ["r²SCAN ground state, with core levels and field gradients, in VASP, 2 runs (168 to 169 atoms): 892 to 1,259 s each on 16 vCPUs (AMD EPYC).", "LAK ground state, with core levels and field gradients, in VASP (169 atoms): 868 s on 16 vCPUs (Intel Xeon).", "HSE06 ground state, with core levels and field gradients, in VASP (169 atoms): 3,164 s on 16 vCPUs (Intel Xeon)."]}